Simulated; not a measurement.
{"formula": "Zn2Ti3O8", "space_group": "P4_332", "property": "barrier to an ion's migration", "of": {"ion": "O", "charge": -2, "mechanism": "vacancy", "path": "the easiest"}, "method": {"name": "HSE06 in a supercell, on paths from nudged elastic bands in the learned potential PET-MAD", "program": "The DFT code, with UPET 0.3.1 and ASE 3.30 for the paths", "known_error": "In our tests on 21 barriers of charged defects in insulators, nearly all of them vacancies, HSE06 missed the measured one by 0.16 eV on average and was too low in 17, where r²SCAN missed by 0.13 eV."}, "notes": ["The barrier is the least energy, above the lowest form of one isolated vacancy, at which the hops that were found join into an endless path. The energy to make the vacancy, its binding to other defects, and zero-point motion are left out.", "The supercell has 52 atoms and repeats every 8.4 Å, with the crystal's lattice held. The vacancy is made by removing O²⁻, against a uniform background charge, so no polaron goes with it. The lattice is r²SCAN's, and HSE06's own could give another barrier. The potential has no notion of charge, so its own energies may be those of another charge.", "The potential's own figures come from structures that the learned potential PET-MAD relaxed and DFT didn't. The potential was trained on r²SCAN, and has no notion of charge.", "HSE06 samples the supercell's whole zone with one special k-point.", "The limiting hop is that of DFT's path, and needn't be the one that sets the potential's own barrier.", "Within one search, any second potential only recalculates the energies, with no atom moved, and its figures aren't given here.", "An element's sites are numbered in the order in which the structure lists them.", "The search follows a limited number of forms and hops, and can miss a lower path.", "Fixed settings of the search for hops, unless a run says otherwise: BFGS relaxes the defect's forms to 0.015 eV/Å or for 150 steps, whichever comes first. Each hop is first relaxed halfway along, in up to 5 of the roomiest ways past the atoms in between. Only hops that may bear on a barrier, and a few more, get a band, by one of those ways. Another way gets one only if its middle lies below that band's top, so a lower way can be missed. A band starts with 5 to 9 images between its ends, and has springs of 1 eV/Å² and the improved tangent. FIRE moves it to 0.3 eV/Å or for 25 steps, and then, with its top image climbing and looser limits for the others, to 0.04 eV/Å or for 80 steps. A band that passes a resting place is split there. A top image that hasn't settled is then moved on its own, by BFGS. A hop is given up if its ends relax to other places, if over 0.12 eV/Å is left on its top image, or if an atom jumps over 2.2 Å between images. In a larger cell BFGS relaxes each form and saddle to 0.01 eV/Å or for 110 steps, with a saddle kept from moving along its band. Any band still running 120 minutes into the search is stopped, and so is any relaxation at 180 minutes.", "Fixed settings of DFT's correction of a hop: it takes up to 10 quasi-Newton steps, which start from the potential's force constants and move no atom over 0.2 Å. They end once the next is predicted to change the energy by under 0.02 eV, or 0.06 after the last that is allowed, and that change is added. A saddle whose first forces reach 0.15 eV/Å (rms) is also tested by a step off it, if any step is left. HSE06 takes its own such steps after the semilocal functional's, from that one's geometry and force constants wherever it has settled the cell.", "The remaining notes are on the crystal's structure and ground state.", "In a wide-gap oxide of Ti, V, Nb, Ta, Mo or W, the gap in r²SCAN is typically 0 to 15% below the measured edge of absorption, by our tests."], "caution": "Some of these results are doubtful; see the notes after them.", "values": {"barrier_eV": 0.84, "path_crosses_the_crystal": "in all three directions", "hops_calculated_in_DFT": [{"between": "O2 and O2", "length_Å": 2.95, "saddle_above_the_lowest_form_eV": 0.63}, {"between": "O2 and O1", "length_Å": 2.58, "saddle_above_the_lowest_form_eV": 0.84}, {"between": "O2 and O1", "length_Å": 2.8, "saddle_above_the_lowest_form_eV": 1.05}, {"between": "O2 and O2", "length_Å": 2.78, "saddle_above_the_lowest_form_eV": 1.16}], "energy_above_the_lowest_form_eV": {"O2": 0.0, "O1": 0.09}, "neighbours_of_the_moving_ion": {"at_the_limiting_saddle": "2 Ti at 1.80 Å and 4 O at 2.55 Å", "nearest_other_atom_there": "Zn at 2.84 Å", "nearest_Ti_there_had_they_not_moved": "1.49 to 1.56 Å", "nearest_Ti_when_it_is_on_its_lattice_site": "3 at 2.06 Å"}, "by_the_learned_potential_alone": {"barrier_without_size_correction_eV": null, "energies_along_the_limiting_hop_without_size_correction_eV": [0.04, 0.26, 0.46, 1.13, 0.61, 0.21, 0.0], "limiting_hop_bows_by_Å": 0.0}}, "structure": {"cell": {"a": 8.375}, "sites": [["Zn", "8c", 0.2565, 0.2565, 0.2565], ["Ti", "12d", 0.125, 0.3628, 0.8872], ["O", "8c", 0.3916, 0.3916, 0.3916], ["O", "24e", 0.1071, 0.1397, 0.3911]], "relaxed_in": "r²SCAN", "starting_structure": "a calculated one from the Open Quantum Materials Database"}, "ground_state": {"method": "r²SCAN", "program": "dft", "energy_above_hull_meV_per_atom": 0, "magnetic_order": "none"}, "notes_on_the_results": {"notes": ["As the potential relaxes it in this supercell, without DFT, the vacancy is lowest at O1. It is 0.03 eV higher at O2. As DFT relaxed O1, an atom moved 1.1 Å, so its energy may be another form's. As DFT relaxed O2, an atom moved 1.1 Å, so its energy may be another form's.", "The potential's figures are counted from its own lowest form, which it puts 0.03 eV below the one that is lowest in HSE06.", "The barrier isn't corrected for the strain between the defect and its periodic copies, which is often worth 0.1 eV. The potential's correction, from a cell of 208 atoms (14.5 Å), wasn't applied, since the potential misses HSE06's energy for a form or saddle here by over 0.2 eV. By a sum over point charges, the charge's interaction with its copies makes the barrier too high by about 0.6 eV divided by the static permittivity, which wasn't calculated.", "For comparison, r²SCAN by the DFT code puts the limiting saddle 0.90 eV above the same form of the vacancy, in the same supercell, where HSE06 has 0.84.", "On the vacancy as r²SCAN had relaxed it, HSE06 found forces of 0.31 eV/Å (rms), and took 1 step, which moved atoms by up to 0.04 Å. On the saddle as r²SCAN had relaxed it, HSE06 found forces of 0.29 eV/Å (rms), and took 1 step, which moved atoms by up to 0.05 Å.", "Of 13 candidate hops, the potential has a finished band for 9. With no correction for the cell's size, it has the limiting hop's top at 1.13 eV. The lowest hops that this calculation left to the potential are one from O1 to O1, of 2.97 Å, with its top at 1.38 eV; one from O2 to O2, of 2.93 Å along ⟨110⟩, at 2.15 eV; one from O2 to O2, of 3.34 Å, at 2.21 eV. Those with no finished band include one from O2 to O2, of 3.36 Å, whose roughly relaxed middle lies at 2.60 eV.", "The potential's own barrier has no value, since the top of a hop that may decide the barrier changes from 1.13 to 0.82 eV between supercells of 52 and 208 atoms. Taken as they stand, its energies give 1.09 eV in this supercell.", "The remaining notes are on the crystal's structure and ground state.", "Learned potentials relaxed some other structures of this formula and put them higher, and DFT didn't calculate them, so one may still be lower."]}, "run_times": {"this_property": ["HSE06 single point, 18 runs: from 14 s to 27 s (both of those: 51 atoms, 1 k-point, charged cell) on 16 vCPUs (AMD EPYC), summing to 6.3 min.", "r²SCAN single point, 35 runs: from 10 s to 16 s (both of those: 51 atoms, 1 k-point, charged cell) on 4 vCPUs (AMD EPYC), summing to 7.2 min.", "The learned potential PET-MAD, relaxations and nudged elastic bands for a vacancy's hops, then single points of the smaller cell in PET-OMat (51 atoms, at least 9 paths, minima and saddles relaxed again with 207 atoms): 10 min on 16 vCPUs (AMD EPYC).", "The learned potential PET-MAD, finite-difference Hessian to precondition DFT's steps, 6 runs (51 atoms): 50 to 66 s each on 4 vCPUs (AMD EPYC), summing to 5.9 min.", "Together these used 5.2 vCPU-hours."]}}